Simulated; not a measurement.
{"formula": "UTe2Br6", "space_group": "P-1", "property": "electric field gradients and quadrupole couplings", "method": {"name": "r²SCAN+rVV10", "program": "dft", "known_error": "In our tests on 74 crystals, none a known magnet or with a U, 83 quadrupole couplings lay typically 10% from the measured ones, but small ones can be far off, and in four salts with nearly degenerate d orbitals Fe's Mössbauer splittings were mostly 1.6 to 3 times too large."}, "notes": ["The gradients are for atoms at rest. Vzz is the tensor's principal value of largest size. A coupling is the size of eQVzz/h, for the isotope's tabulated quadrupole moment Q (Stone, IAEA, INDC(NDS)-0833, 2021). A site's number counts its element's sites in the structure's order.", "Spin–orbit coupling is left out, which can move the gradients at and beside U and Te. In our tests it moved some heavy elements' by next to nothing, and Bi's in Bi₂Se₃ by over half.", "The gradients are those of the magnetic state, whose order, uneven filling of the orbitals or slight distortion can give a site a gradient or an asymmetry that the structure's symmetry forbids. Where it makes a site's atoms differ, the largest is given. An NQR line leaves out the hyperfine field of that order, which would split it.", "The remaining notes are on the crystal's structure and ground state.", "A partly filled 5f shell has several states in r²SCAN, and a calculation can end in one that is up to 0.1 eV per atom above the lowest, with another gap and another ranking of the magnetic orders.", "The ground state's moments on uranium are the spins alone, without the orbital moments that spin–orbit coupling brings. The real moments on uranium, and their order, may be quite different, or they may vanish.", "r²SCAN puts the filled 5f levels of uranium too high and the empty ones too low, so the real gap may be much wider than r²SCAN's, as it was by 1.5 to 2 eV in our tests of three dioxides.", "With spin–orbit coupling a gap in r²SCAN+rVV10 is usually too narrow, so it needn't be nearer the real one than the gap without.", "r²SCAN+rVV10 can choose the wrong magnetic order, or give one to a crystal that really has none."], "caution": "Some of these results are doubtful; see the notes after them.", "values": {"sites": {"U": {"Vzz_1e21_V_per_m2": null}, "Te1": {"Vzz_1e21_V_per_m2": -39.7, "asymmetry": 0.66}, "Te2": {"Vzz_1e21_V_per_m2": -52.8, "asymmetry": 0.51}, "Br1": {"Vzz_1e21_V_per_m2": 12.8, "asymmetry": 0.52, "Vzz_axis": "at 24° to its shortest bond (to U)", "isotope": "79Br", "quadrupole_coupling_size_MHz": 95.7, "highest_NQR_line_MHz": 49.9}, "Br2": {"Vzz_1e21_V_per_m2": 10.1, "asymmetry": 0.21, "Vzz_axis": "towards a neighbouring U", "isotope": "79Br", "quadrupole_coupling_size_MHz": 75.1, "highest_NQR_line_MHz": 37.8}, "Br3": {"Vzz_1e21_V_per_m2": 11.4, "asymmetry": 0.4, "Vzz_axis": "towards a neighbouring U", "isotope": "79Br", "quadrupole_coupling_size_MHz": 84.9, "highest_NQR_line_MHz": 43.6}, "Br4": {"Vzz_1e21_V_per_m2": 9.98, "asymmetry": 0.47, "Vzz_axis": "towards a neighbouring U", "isotope": "79Br", "quadrupole_coupling_size_MHz": 74.5, "highest_NQR_line_MHz": 38.6}, "Br5": {"Vzz_1e21_V_per_m2": 11.8, "asymmetry": 0.86, "Vzz_axis": "at 30° to its shortest bond (to U)", "isotope": "79Br", "quadrupole_coupling_size_MHz": 88.4, "highest_NQR_line_MHz": 49.4}, "Br6": {"Vzz_1e21_V_per_m2": 9.67, "asymmetry": 0.65, "Vzz_axis": "towards a neighbouring U", "isotope": "79Br", "quadrupole_coupling_size_MHz": 72.2, "highest_NQR_line_MHz": 38.6}}}, "structure": {"cell": {"a": 6.979, "b": 7.632, "c": 12.096, "alpha": 81.13, "beta": 80.32, "gamma": 86.4}, "sites": [["U", "2i", 0.2128, 0.1683, 0.2008], ["Te", "2i", 0.2602, 0.6352, 0.4891], ["Te", "2i", 0.4024, 0.41, 0.6542], ["Br", "2i", 0.0434, 0.4873, 0.2505], ["Br", "2i", 0.1092, 0.2322, -0.0021], ["Br", "2i", 0.1206, -0.0065, 0.7142], ["Br", "2i", 0.3108, 0.1167, 0.4097], ["Br", "2i", 0.3854, 0.8517, 0.1614], ["Br", "2i", 0.5448, 0.3329, 0.1233]], "relaxed_in": "r²SCAN+rVV10", "starting_structure": "a guess, made by putting other elements into another crystal's structure, and relaxing or resizing it with learned potentials"}, "ground_state": {"method": "r²SCAN+rVV10", "program": "dft", "energy_above_hull_meV_per_atom": 0, "magnetic_order": "antiferromagnetic", "kind_of_order_is_decided_in_this_method": false}, "notes_on_the_results": {"notes": ["In 10²¹ V/m², Vzz comes out as +9.96 (asymmetry 0.26) at U. That isn't given as a value, since the f shell may be partly filled, and this calculation can't be relied on for which of its orbitals are filled.", "By Löwdin's projections, Br1's p orbital along the axis of Vzz holds 1.67 electrons, and the two across it 1.80 each on average; Br3's p orbital along the axis of Vzz holds 1.65 electrons, and the two across it 1.79 each on average; Br5's p orbital along the axis of Vzz holds 1.66 electrons, and the two across it 1.79 each on average. These counts move charge from anions to cations, so they compare only between sites with like neighbours, and to about 0.03 electron. In our tests an imbalance of under 0.2 electron followed the gradient poorly.", "Where the asymmetry is near 1, Vzz's sign and axis say little.", "The remaining notes are on the crystal's structure and ground state.", "The crystal's relaxation moved far from the starting structure.", "The magnetic order is undecided, since the lowest states are too close to rank with confidence."]}, "run_times": {"this_property": ["r²SCAN+rVV10 single point with electric field gradients (18 atoms, 80 k-points, spin-polarised): 1.7 min on 16 vCPUs (AMD EPYC).", "r²SCAN+rVV10 single point (18 atoms, 80 k-points, spin-polarised): 1.9 min on 16 vCPUs (AMD EPYC).", "Together these used 57 vCPU-minutes."]}}